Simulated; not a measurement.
{"formula": "MnInO3", "space_group": "P6_3/mmc", "property": "surface energy and band edges", "of": {"face": "(1 0 -1 0)", "termination": "MnO2, with In2O2 at 0.98 Å beneath it as cut"}, "method": {"name": "r²SCAN+U (U = 1.7 eV on Mn) on a slab", "program": "dft", "known_error": "Magnets with a gap are untested, and on ten faces of other crystals ionisation energies were on average 0.8 eV too low in r²SCAN and 0.4 eV off in HSE06, and up to 1.7 and 1.1 too low. No slab in those tests had a U."}, "notes": ["The slab was started in the crystal's magnetic order, and no other was tried at the face.", "The band edges are the crystal's own, and leave out the face's states in the gap.", "The moments are sizes, for each element's outermost atoms, however deep those lie. Each is within a sphere whose radius is about 0.4 of its atom's shortest bond, so a change in that bond at the face changes the value by that alone.", "The cut breaks 10.1 In–O (2.19 Å) and 5.0 Mn–O (1.95 Å) bonds per nm², for the two new faces together.", "In the slab's middle, the orbitals that have a U started from the crystal's own filling. Near its faces they went on from a thinner slab's, which had started from that too. The free atoms were slightly shaken. The outer ions' other fillings weren't searched, and one may lie lower.", "The slab is bare and stoichiometric. A learned potential (PET-OMat) chose its cut and starting positions, from which r²SCAN+U relaxed it, with its middle held. A reconstruction may have been missed.", "The remaining notes are on the crystal's structure and ground state.", "Another structure of this formula, one from the Materials Project in space group P6_3cm, lies 6 meV per atom below the crystal.", "A real form can lie above another if it is made at high pressure or temperature. DFT can also misrank two forms, as r²SCAN puts rutile above anatase, and hcp Co above bcc.", "In our tests on oxides, the gap in r²SCAN with a U missed measured ones by 0.5 eV on average, and was about as often too wide as too narrow.", "r²SCAN+U can choose the wrong magnetic order, or give one to a crystal that really has none."], "caution": "Some of these results are doubtful; see the notes after them.", "values": {"surface_energy_J_per_m2": 0.98, "ionisation_energy_eV": 4.86, "electron_affinity_eV": 4.11, "gap_at_face_eV": 0.55, "filled_surface_states_above_valence_top_eV": 0.19, "tensile_surface_stress_averaged_over_directions_N_per_m": 1.0, "outer_atoms_move_out_from_slab_middle_A": {"O": -0.08, "Mn": -0.27}, "moment_within_spheres_of_topmost_atoms_μB": {"Mn": 3.21}, "their_moment_within_spheres_in_the_crystal_μB": {"Mn": 3.25}}, "structure": {"cell": {"a": 3.403, "c": 11.599}, "sites": [["Mn", "2c", "1/3", "2/3", 0.25], ["In", "2a", 0, 0, 0], ["O", "2b", 0, 0, 0.25], ["O", "4f", "1/3", "2/3", 0.0852]], "relaxed_in": "r²SCAN+U (U = 1.7 eV on Mn)", "starting_structure": "a calculated one from the Materials Project", "slab": {"atoms": 120, "thickness_A": 17.6, "surface_cell": {"a": 6.84, "b": 11.6, "gamma": 90.0}}}, "ground_state": {"method": "r²SCAN+U", "program": "dft", "energy_above_hull_meV_per_atom": 7, "magnetic_order": "antiferromagnetic", "kind_of_order_is_decided_in_this_method": false}, "notes_on_the_results": {"notes": ["Relaxing doubles the face's cell.", "A calculation of the band edges in HSE06 failed.", "The surface stress isn't converged with thickness: a thinner slab gives 0.7 N/m.", "The remaining notes are on the crystal's structure and ground state.", "The magnetic order is undecided, since the states that were compared may fill their orbitals differently.", "In rougher runs, whose k-points may differ, another magnetic order lies only 1.0 meV per Mn below the one that is given, and has a gap in r²SCAN+U that is about 0.4 eV wider.", "In its magnetic order, a distortion strains the crystal by up to 0.6%, which is averaged out in the structure that is given."]}, "run_times": {"this_property": ["The learned potential PET-OMat, first guess at the structure, which DFT may not use (20 atoms): 10 s on 4 vCPUs (AMD EPYC).", "The learned potential PET-OMat, screening and relaxations of candidate slabs, 4 runs: from 61 s (at most 96 atoms, 1 face) to 10 min (at most 200 atoms, 6 faces) on 16 vCPUs (AMD EPYC), summing to 19 min.", "r²SCAN+U relaxation in a fixed cell, 11 runs (spin-polarised): from 69 s (20 atoms, 135 k-points, 5 steps) to 8.1 min (20 atoms, 960 k-points, 5 steps) on 16 vCPUs (AMD EPYC), summing to 46 min.", "r²SCAN+U single point, 15 runs (spin-polarised): from 9 s (20 atoms, 135 k-points) to 8.2 min (40 atoms, 160 k-points, cell with vacuum) on 16 vCPUs (AMD EPYC), summing to 41 min.", "r²SCAN+U single point with band energies, 3 runs (spin-polarised): from 11 s (20 atoms, 135 k-points, bands at 1 k-point) to 10 min (120 atoms, 15 k-points, bands at 17 k-points, cell with vacuum) on 16 vCPUs (AMD EPYC), summing to 20 min.", "r²SCAN+U single point with band energies (20 atoms, 30 k-points, bands at 1 k-point, spin-polarised): 19 s on 4 vCPUs (AMD EPYC).", "HSE06 single point with band energies (20 atoms, 30 k-points, bands at 1 k-point, spin-polarised): 34 s on 16 vCPUs (AMD EPYC).", "HSE06 single point, unfinished (80 atoms, 6 k-points, spin-polarised, cell with vacuum): 10 h on 32 vCPUs (AMD EPYC).", "HSE06 single point (20 atoms, 24 k-points, spin-polarised, cell with vacuum): 26 min on 16 vCPUs (AMD EPYC).", "HSE06 single point (80 atoms, 6 k-points, spin-polarised, cell with vacuum): 1.7 h on 32 vCPUs (AMD EPYC).", "Together these used 416 vCPU-hours.", "These runs were for 3 cuts of its faces together."]}}